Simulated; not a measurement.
{"formula": "Li2AgUBr8", "space_group": "P-1", "property": "band gap", "method": {"name": "HSE06, without phonons or spin–orbit coupling", "program": "dft", "known_error": "We have no test on such magnets, and in our tests on four magnetic dioxides of actinides HSE06 missed the measured gap by 0.3 eV on average."}, "notes": ["Whether the gap is direct is judged in the zone of the magnetic cell, which is twice as large as the crystal's primitive cell and folds its bands.", "Spin–orbit coupling, which is left out, splits a partly filled f shell, and may change this gap markedly.", "The remaining notes are on the crystal's structure and ground state.", "The ground state's moments on uranium are the spins alone, without the orbital moments that spin–orbit coupling brings. The real moments on uranium, and their order, may be quite different, or they may vanish.", "r²SCAN+U can choose the wrong magnetic order, or give one to a crystal that really has none."], "caution": "The crystal's structure or ground state is in some doubt; see the notes after the results.", "values": {"band_gap_eV": 1.86, "gap_type": "direct", "least_direct_gap_eV": 1.86, "band_gap_with_spin_orbit_eV": null, "sizes_of_the_largest_moments_within_atomic_spheres_μB": {"U": 1.18}}, "structure": {"cell": {"a": 6.758, "b": 7.127, "c": 9.365, "alpha": 64.04, "beta": 78.94, "gamma": 71.47}, "sites": [["Li", "2i", 0.437, 0.5265, 0.8345], ["Ag", "1a", 0, 0, 0], ["U", "1g", 0, 0.5, 0.5], ["Br", "2i", 0.0914, 0.8799, 0.342], ["Br", "2i", 0.089, 0.4766, 0.7823], ["Br", "2i", 0.3816, 0.805, 0.9442], ["Br", "2i", 0.4015, 0.2947, 0.4526]], "relaxed_in": "r²SCAN+U (U = 1 eV on uranium)", "starting_structure": "a calculated one from the Alexandria database"}, "ground_state": {"method": "r²SCAN+U", "program": "dft", "energy_above_hull_meV_per_atom": 42, "band_gap_eV": 0.81, "band_gap_with_spin_orbit_eV": 0.8, "magnetic_order": "antiferromagnetic", "kind_of_order_is_decided_in_this_method": false}, "notes_on_the_results": {"notes": ["HSE06 with spin–orbit coupling isn't set up here for magnets. The change that the coupling makes in r²SCAN+U would leave a gap of 1.85 eV, but what it does to this partly filled shell there needn't hold in HSE06.", "The remaining notes are on the crystal's structure and ground state.", "Started from a learned potential's guess instead, DFT relaxes the crystal into another form, with space group P2/m and 30.91 Å³ per atom, which is 13 meV per atom lower, and which the energy above the hull doesn't count.", "The magnetic order is undecided, since the lowest states are too close to rank with confidence."]}, "run_times": {"this_property": ["HSE06 single point with band energies, 2 runs (24 atoms, 12 k-points, bands at 6 k-points, spin-polarised): 9.2 to 13 min each on 32 vCPUs (Intel Xeon).", "PBEsol+U single point, 2 runs (24 atoms, 4 k-points, spin-polarised): 27 to 47 s each on 4 vCPUs (Intel Xeon).", "PBEsol+U search for the lowest filling of the orbitals (24 atoms, 4 k-points, spin-polarised, light settings): 98 s on 4 vCPUs (Intel Xeon).", "Together these used 12 vCPU-hours."]}}